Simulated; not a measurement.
{"formula": "Cu2V2O7", "space_group": "P-1", "property": "Bader charges", "method": {"name": "r²SCAN, with Bader's analysis of the density", "program": "our DFT code", "known_error": "In our tests on over 100 crystals, our DFT code's and VASP's mean charges of an element differed by 0.01 e in the median, and by about 0.3 e at most, in perchlorates, where our DFT code's match a calculation with all the electrons."}, "notes": ["Sites are numbered by element in the order of the structure's list, and are given only where an element's atoms differ by 0.05 e or more.", "A Bader charge is not an oxidation state: in a salt it's usually smaller, and in an alloy it also counts how the atoms share the space.", "Our own script averages the atoms' charges, and gives any maximum of the density on a bond between two like atoms of a non-metal or metalloid to those atoms.", "The remaining notes are on the crystal's structure and ground state.", "A real form can lie above another if it is made at high pressure or temperature. DFT can also misrank two forms, as r²SCAN puts rutile above anatase, and hcp Co above bcc.", "r²SCAN can choose the wrong magnetic order, or give one to a crystal that really has none."], "caution": "The crystal's structure or ground state is in some doubt; see the notes after the results.", "values": {"mean_charges_e": {"Cu": 1.3, "V": 2.28, "O": -1.02}, "charges_of_unlike_sites_e": {"O1": -0.93, "O2": -1.03, "O3": -1.05, "O4": -1.0, "O5": -1.09, "O6": -1.04, "O7": -1.02}, "mean_basin_volumes_Å3": {"Cu": 10.0, "V": 7.5, "O": 14.1}}, "structure": {"cell": {"a": 5.049, "b": 5.82, "c": 9.4, "alpha": 99.45, "beta": 97.52, "gamma": 97.27}, "sites": [["Cu", "2i", 0.2181, 0.3506, 0.4956], ["Cu", "2i", 0.2319, 0.3517, 0.9882], ["V", "2i", 0.2118, 0.7631, 0.802], ["V", "2i", 0.3345, 0.8316, 0.2818], ["O", "2i", 0.0558, 0.1891, 0.1187], ["O", "2i", 0.0846, 0.6787, 0.1498], ["O", "2i", 0.1142, 0.6201, 0.6221], ["O", "2i", 0.2287, 0.0444, 0.3914], ["O", "2i", 0.3991, 0.0435, 0.8086], ["O", "2i", 0.4102, 0.5989, 0.8964], ["O", "2i", 0.4533, 0.6351, 0.38]], "relaxed_in": "r²SCAN", "starting_structure": "a measured one from the Crystallography Open Database"}, "ground_state": {"method": "r²SCAN", "program": "our DFT code", "energy_above_hull_meV_per_atom": 6, "magnetic_order": "antiferromagnetic"}, "notes_on_the_results": {"notes": ["The remaining notes are on the crystal's structure and ground state.", "The crystal lies 6 meV per atom above another structure of this formula, a measured one (COD 9009357) in space group C2/c.", "Without a U, the gap in r²SCAN of a compound with moments on an open d shell can be several times too narrow."]}, "run_times": {"this_property": ["Our DFT code, r²SCAN single point with Bader charges (22 atoms, 160 k-points, spin-polarised): 74 s on 16 vCPUs (AMD EPYC)."]}}